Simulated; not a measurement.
{"formula": "Sc2Zn3Al3", "space_group": "Pm", "property": "optical response and colour of a metal", "method": {"name": "r²SCAN", "program": "dft", "known_error": "In our tests on 21 metals, its reflectance near 633 nm missed the measured one by 4 percentage points in the median, but by 19 to 28 in copper, TiN and AuAl₂, and in an earlier test by 38 in VN."}, "notes": ["The spectrum is that of independent particles, without local fields or spin–orbit coupling. The free electrons' damping isn't calculated, but taken as 0.1 eV. The transitions between bands are smeared by 0.1 eV, and their lifetimes, which would smooth peaks and dips, are left out.", "A reflectance is a flat surface's at normal incidence, and the colour is that of its mirror reflection in daylight. They and ε are means over polarisations. The film is free-standing and has that mean ε, and the sunlight is AM1.5G. The sphere is far smaller than the wavelength, and a value for a range is a mean over photon energy.", "The lowest plasmon is taken as the first energy at which ε₁ rises through zero with an ε₂ under 2, or under 5 if that zero is sharp. The strongest peak of energy loss can lie far higher. Over 8 eV ε₁ often grazes zero, so the plasmon can be many eV wide, and another zero could have counted. Its energy hasn't been tested against measurement."], "caution": "The crystal's structure or ground state is in some doubt; see the notes after the results.", "values": {"unscreened_plasma_energy_of_free_electrons_eV": 4.74, "least_unscreened_plasma_energy_over_polarisations_eV": 4.56, "polarisation_of_plasmon_and_onset": "in the direction in which the crystal conducts best", "lowest_plasmon_eV": 14.6, "interband_onset_eV": null, "reflectance_percent": {"450 nm": 51, "550 nm": 60, "633 nm": 61, "650 nm": 61}, "permittivity_at_633_nm": {"ε1": -5.4, "ε2": 24}, "interband_ε2": {"0.5 eV": 61, "0.75 eV": 36, "1 eV": 34, "1.25 eV": 32, "1.5 eV": 31, "2 eV": 23, "3 eV": 14, "5 eV": 11}, "plasmonic_quality_−ε1/ε2_at_633_nm": 0.22, "colour_CIELAB": {"L*": 82, "a*": -1, "b*": 7, "C*": 7}, "sunlight_absorbed_by_an_opaque_piece_percent": 38, "daylight_through_a_10_nm_film_percent": 22, "width_of_hyperbolic_range_eV": 0.0, "absorption_of_a_small_sphere_in_water_um2_per_um3": {"400 to 700 nm": 16, "700 to 1350 nm": 4.6}, "mean_interband_ε2_from_800_to_2500_nm": 36}, "structure": {"cell": {"a": 5.813, "b": 4.51, "c": 5.801, "beta": 119.07}, "sites": [["Sc", "1a", 0, 0, 0], ["Sc", "1b", 0.3269, 0.5, 0.6674], ["Zn", "1a", 0.4977, 0, 0.5003], ["Zn", "1a", 0.9828, 0, 0.4919], ["Zn", "1b", 0.8265, 0.5, 0.1687], ["Al", "1a", 0.5118, 0, 0.0226], ["Al", "1b", 0.3459, 0.5, 0.1778], ["Al", "1b", 0.8164, 0.5, 0.6434]], "relaxed_in": "r²SCAN", "starting_structure": "a calculated one from the Open Quantum Materials Database"}, "ground_state": {"method": "r²SCAN", "program": "dft", "energy_above_hull_meV_per_atom": 55, "magnetic_order": "none"}, "notes_on_the_results": {"notes": ["The free electrons' plasma energy is 4.74 eV (5.1 along b, 4.6 at 9° from c and 4.6 nearly perpendicular to the bc plane). The plasmon is given for light polarised in the direction in which the crystal conducts best. That polarisation's ε₁ first rises through zero at 2.55 eV, but with an ε₂ of 15 that is too damped to count as a plasmon. The lowest zero that is sharp, or has little loss, is the plasmon at 14.60 eV.", "For light polarised in the direction in which the crystal conducts best, the ε₂ of the transitions between bands is already over 1 at 0.3 eV, the lowest energy that is looked at, so no onset is given. A clear window, in which it stays under 1 just above the plasmon, is looked for only where the plasmon lies under 5 eV.", "At 633 nm, depending on the polarisation, the reflectance runs from 56 to 64%, a contrast of 8 points.", "The absorption of a small sphere of it in water has no strong, clear peak between 0.5 and 5 eV, but rises to 47 μm² per μm³ by 5 eV. The sphere's plasmon needs ε₁ near −3.5 and a small ε₂.", "From 3.37 eV to 4.20 eV, ε₁ is negative for one polarisation and positive for another, and that is the widest of several such stretches. But to count as hyperbolic it has to be larger in size than ε₂ in both, and no such range is 0.05 eV wide. Within that stretch it comes nearest at 3.60 eV, where ε is −4.8 + 15i along b and 1.4 + 12i at 44° from c.", "The remaining notes are on the crystal's structure and ground state.", "Another structure of this formula, one from Alexandria in space group Pmmm, lies 27 meV per atom below the crystal."]}, "run_times": {"this_property": ["r²SCAN single point with independent-particle optics (8 atoms, 420 k-points, 210-point k-mesh for the optics, 85 bands, k·p interpolation between the k-points): 2.0 min on 4 vCPUs (Intel Xeon)."]}}